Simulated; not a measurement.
{"formula": "SrGa2Si2O8", "space_group": "C2/c", "property": "point defect", "of": {"defect": "Mg on Ga's site", "site": ["Ga", "8f", 0.1301, 0.0713, 0.8804]}, "method": {"name": "HSE06 supercell at one k-point, with the atoms held where r²SCAN left them after a search in PBEsol, and corrected for its size", "program": "VASP 6.6.1, with our DFT code for the band gap and the permittivities, and pydefect 0.10.1 for the correction", "known_error": "Only two deep acceptors' levels were checked, which were 0.06 and 0.13 eV deeper than measured; it binds localised holes less deeply than our study in r²SCAN, by up to 2 eV in the widest gaps."}, "notes": ["Charges from +1 to −1 were calculated, in a supercell of 104 atoms whose images lie 11.8 Å apart. There, at one mean-value k-point, away from Γ, VASP relaxed twelve defect structures with PBEsol, and then, with r²SCAN, the best at each charge that the defect held. A relaxation stops, often at its first step in the second functional, once it is predicted to gain under 4 meV more in the first or 8 meV in the second, and that gain is counted. One that runs out of steps may have up to 50 meV left. The size correction (after Kumagai and Oba) uses a static permittivity of 5.7 to 10.9 by axis. Of two sites it is on the one that is lowest at a charge of −1, by 0.27 eV in PBEsol. Its other charges were started only there, and on another site its levels may differ.", "Only the nearest neighbours are listed, so longer bonds may be left out.", "The remaining notes are on the crystal's structure and ground state.", "A real form can lie above another if it is made at high pressure or temperature. DFT can also misrank two forms, as r²SCAN puts rutile above anatase, and hcp Co above bcc.", "The gap in r²SCAN is typically 20 to 30% too narrow, by our tests."], "caution": "Some of these results are doubtful; see the notes after them.", "structure": {"cell": {"a": 13.253, "b": 13.169, "c": 8.504, "beta": 99.93}, "sites": [["Sr", "8f", 0.1842, 0.2463, 0.1993], ["Ga", "8f", 0.0799, 0.3735, 0.5242], ["Ga", "8f", 0.1301, 0.0713, 0.8804], ["Si", "8f", 0.0792, 0.1396, 0.508], ["Si", "8f", 0.1444, 0.4215, 0.9021], ["O", "8f", 0.0439, 0.1339, 0.9973], ["O", "8f", 0.059, 0.3743, 0.9977], ["O", "8f", 0.1076, 0.2503, 0.4405], ["O", "8f", 0.1189, 0.0647, 0.3795], ["O", "8f", 0.1356, 0.4568, 0.392], ["O", "8f", 0.1414, 0.1267, 0.6884], ["O", "8f", 0.1474, 0.3712, 0.729], ["O", "8f", 0.2503, 0.3751, 0.0061]], "relaxed_in": "r²SCAN", "starting_structure": "a measured one from the Crystallography Open Database"}, "values": {"host_band_gap_eV": 5.86, "stable_charges": [0, -1], "further_charges_may_be_stable": true, "transition_levels": [{"charges": "0/-1", "above_valence_band_eV": 1.07, "below_conduction_band_eV": 4.79}]}, "ground_state": {"method": "r²SCAN", "program": "our DFT code", "energy_above_hull_meV_per_atom": 19, "magnetic_order": "none"}, "notes_on_the_results": {"notes": ["VASP then ran HSE06 on two of the defect's structures and on the perfect cell, with the atoms held. Those are the states that were stable in r²SCAN or might become so, and the hybrid hasn't tested any other charge. The valence-band top is the perfect cell's highest level, moved by r²SCAN's step from its k-point to the true top, and the gap of 5.9 eV is HSE06's by our DFT code.", "As the Fermi level rises through the gap, the defect's charge goes from 0 to −1. (0/−1) lies 1.07 eV above the valence-band top and 4.79 eV below the conduction-band bottom. No positive state was found to be stable in the gap (but no starting structure put a second hole into the first one's distortion).", "Counting from the valence-band top, the study from r²SCAN's energies, in the same gap, has (0/−1) at 2.07 eV. That study's energy at a charge of 0 isn't plain r²SCAN's, whose self-interaction tends to spread a carrier. The trapped hole's energy is taken from its orbital, as calculated in the same structure without that carrier.", "At a charge of −1, it has 4 O at 1.89 to 1.93 Å, where Ga had 4 O at 1.80 to 1.85 Å. At a charge of 0, with one unpaired electron and 74% of the atoms' spin on one O, it has 4 O at 1.86 to 2.04 Å, where Ga had 4 O at 1.80 to 1.85 Å.", "With self-interaction taken out, the study in r²SCAN traps a hole 2.07 eV from the valence-band top, at a charge of 0. Methods can differ by half an eV or more on such a carrier, even on one structure.", "HSE06 often makes so wide a gap too narrow, by a few tenths of an eV or, in the widest, by over 2 eV, so levels may lie further from one edge or both than is given, and one just inside the true gap may be missed.", "The remaining notes are on the crystal's structure and ground state.", "The crystal lies 19 meV per atom above another structure of this formula, one from the Materials Project in space group P2_1/c."]}, "run_times": {"this_property": ["Our DFT code, r²SCAN single point (52 atoms, 18 k-points): 10 s on 16 vCPUs (AMD EPYC).", "Our DFT code, HSE06 single point (52 atoms, 8 k-points): 2.1 min on 32 vCPUs (AMD EPYC).", "Our DFT code, r²SCAN single point with band energies (52 atoms, 36 k-points, bands at 4 k-points): 16 s on 16 vCPUs (AMD EPYC).", "Our DFT code, r²SCAN DFPT Γ-point phonons, permittivity and Born charges with their ground state (52 atoms, 18 k-points, further k-points of its own for the field's response): 3.8 min on 16 vCPUs (AMD EPYC).", "pydefect, finite-size charge corrections, 21 runs: 2 to 4 s each on 4 vCPUs, summing to 60 s.", "Its runs, timed or not, include those on the perfect crystal, and the semilocal search for the defect's structures."]}}